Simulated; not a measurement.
{"formula": "BaIrZn2Ga", "space_group": "P4/mmm", "property": "plasma frequency and Fermi velocity", "method": {"name": "r²SCAN", "program": "The DFT code and BoltzTraP2 26.3.1", "known_error": "In our tests on 28 metals, its plasma frequencies missed the measured ones by 13% in the median and were mostly too high, most of all in the magnets Fe and FeSn, at 1.7 and 2.6 times the measured."}, "notes": ["BoltzTraP2 interpolated the bands from 1100 irreducible k-points. The sums over the Fermi surface are at 300 K, without spin–orbit coupling. The plasma frequency is Drude's, unscreened. All electrons are taken to have one mean free path λ, which isn't calculated. Correlations that make electrons heavier are left out."], "values": {"plasma_frequency_eV": 3.04, "rms_fermi_velocity_1e5_m_per_s": 5.51, "resistivity_times_mean_free_path_1e-16_ohm_m2": 33.4, "lowest_plasma_frequency_eV": 2.97, "highest_plasma_frequency_eV": 3.18, "resistivity_times_mean_free_path_along_best_axis_1e-16_ohm_m2": 30.8, "resistivity_times_mean_free_path_along_worst_axis_1e-16_ohm_m2": 34.9}, "structure": {"cell": {"a": 4.909, "c": 4.767}, "sites": [["Ba", "1a", 0, 0, 0], ["Ir", "1d", 0.5, 0.5, 0.5], ["Zn", "2e", 0, 0.5, 0.5], ["Ga", "1c", 0.5, 0.5, 0]], "relaxed_in": "r²SCAN", "starting_structure": "a calculated one from the Open Quantum Materials Database"}, "ground_state": {"method": "r²SCAN", "program": "dft", "energy_above_hull_meV_per_atom": 0, "magnetic_order": "none"}, "notes_on_the_results": {"notes": ["The plasma frequency is 2.97 eV in the ab plane and 3.18 along c, with a root mean square of 3.04. On their own k-mesh, these sums have 0.27 states per eV and atom at the Fermi level.", "The resistivity times λ is 34.9 × 10⁻¹⁶ Ω m² in the ab plane and 30.8 along c, with a harmonic mean of 33.4."]}, "run_times": {"this_property": ["r²SCAN single point with band energies, 5 runs (5 atoms, 392 k-points): from 12 s (bands at 75 k-points) to 29 s (bands at 320 k-points) on 4 vCPUs (AMD EPYC), summing to 1.8 min.", "r²SCAN single point with band energies, 2 runs (5 atoms, 392 k-points): 10 s (bands at 420 k-points) and 14 s (bands at 1,100 k-points) on 16 vCPUs (AMD EPYC).", "BoltzTraP2, band interpolation and Boltzmann transport, 4 runs (5 atoms, 2 bands): from 7 s (75 irreducible k-points) to 17 s (1,100 irreducible k-points) on 4 vCPUs (AMD EPYC), summing to 41 s.", "Together these used 16 vCPU-minutes."]}}